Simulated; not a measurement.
{"formula": "KBiMgSe3", "space_group": "P2_1/m", "property": "relaxed structure and formation energy", "method": {"name": "r²SCAN+rVV10", "program": "dft"}, "notes": ["A learned potential took the relaxation's first steps, and DFT finished it. No distortion of lower symmetry was looked for, except any that an order of spins or orbitals brings, so the crystal may be unstable against one.", "The values with spin–orbit coupling rest on a further run, with no atom moved. All the others leave it out. In our tests on four compounds of Pb, formation energies lay 0.12 eV per atom below measured enthalpies on average without the coupling, and 0.03 below with it.", "The hull is built from a list of measured and predicted phases of these elements, in the same method. Most of those were relaxed by a learned potential and then loosely by DFT, which in a few left the potential's cell as it was.", "Without spin–orbit coupling, which lowers free atoms of Tl, Pb, Bi and Po, the cohesive energy is too high.", "A label such as Se1 counts that element's sites, in the structure's order.", "The formation energy is relative to bcc K, rhombohedral Bi, hcp Mg and trigonal Se.", "Our list of phases has no other structure of this formula, so none was compared.", "Without spin–orbit coupling, the gap in r²SCAN+rVV10 of a compound of Pb, Bi or Po can be far wider than the real one, as it is in PbTe and Bi₂Te₃.", "With spin–orbit coupling a gap in r²SCAN+rVV10 is usually too narrow, so it needn't be nearer the real one than the gap without."], "values": {"formation_energy_eV_per_atom": -1.056, "energy_above_hull_meV_per_atom": 54, "cohesive_energy_eV_per_atom": 3.29, "band_gap_eV": 1.96, "gap_is_direct": false, "least_direct_gap_eV": 2.16, "density_g_per_cm3": 4.6, "volume_Å3_per_atom": 30.62, "magnetic_order": "none", "formation_energy_with_spin_orbit_eV_per_atom": -1.008, "band_gap_with_spin_orbit_eV": 1.36, "least_direct_gap_with_spin_orbit_eV": 1.55, "dimensions_of_bonding": 3, "is_polar": false, "nearest_neighbours_Å": {"Mg–Se": 2.55, "Bi–Se": 2.74, "K–Se": 3.32}, "neighbours": {"K": "7 Se at 3.32 to 3.51 Å", "Bi": "6 Se (5 at 2.74 to 3.00 and 1 at 3.36 Å)", "Mg": "4 Se (1 at 2.55, 2 at 2.57 and 1 at 2.62 Å) [MgSe₄ tetrahedron, angles 105 to 114°]", "Se1": "1 Mg at 2.55 Å, 2 Bi at 2.93 Å and 3 K (1 at 3.34 and 2 at 3.50 Å)", "Se2": "3 Bi (1 at 2.74 and 2 at 3.00 Å) and 2 K at 3.32 Å", "Se3": "3 Mg (2 at 2.57 and 1 at 2.62 Å), 1 Bi at 3.36 Å and 2 K at 3.51 Å"}, "shortest_distances_of_other_pairs_Å": {"Mg–Mg": 3.17, "Bi–Mg": 3.64, "K–Mg": 3.98}, "lowest_mixture_of_other_formulas": [{"formula": "KBiSe2", "space_group": "R-3m", "share_of_atoms": 0.667, "formation_energy_eV_per_atom": -0.928}, {"formula": "MgSe", "space_group": "Fm-3m", "share_of_atoms": 0.333, "formation_energy_eV_per_atom": -1.473, "structure_is_from": "the Materials Project"}], "energy_above_that_mixture_meV_per_atom": 54}, "structure": {"cell": {"a": 9.164, "b": 4.257, "c": 9.713, "beta": 104.19}, "sites": [["K", "2e", 0.1931, 0.25, 0.2297], ["Bi", "2e", 0.6639, 0.25, 0.1293], ["Mg", "2e", 0.0918, 0.25, 0.608], ["Se", "2e", 0.1168, 0.25, 0.8749], ["Se", "2e", 0.5558, 0.25, 0.8395], ["Se", "2e", 0.8042, 0.25, 0.4825]], "relaxed_in": "r²SCAN+rVV10", "before_relaxation": {"source": "a calculated one from the Alexandria database", "space_group": "P2_1/m", "cell": {"a": 9.459, "b": 4.3, "c": 9.923, "beta": 104.8}, "sites": [["K", "2e", 0.1925, 0.25, 0.2256], ["Bi", "2e", 0.6611, 0.25, 0.1321], ["Mg", "2e", 0.0907, 0.25, 0.6059], ["Se", "2e", 0.1244, 0.25, 0.8713], ["Se", "2e", 0.5561, 0.25, 0.8443], ["Se", "2e", 0.808, 0.25, 0.4841]]}}, "notes_on_the_results": {"notes": ["Through its 6 Se, Bi shares edges with 4 Bi and 2 Mg, and a corner with 1 Mg. Through its 4 Se, Mg shares edges with 2 Bi and 2 Mg, and corners with 1 Bi and 2 Mg (Mg–Se–Mg 112°). That count leaves out K.", "No moments survive from a start with parallel spins.", "The band gap is indirect, from a point near k = (0.03, 0.18, −0.49) to the zone-boundary point k = (0.5, 0, −0.5). The least direct gap lies at the zone-boundary point k = (0.5, 0, 0). Here k is in the reciprocal axes of the conventional cell."], "on_the_method": {"known_error": "On compounds with a large volume per atom in our tests, it missed measured formation enthalpies by 0.06 eV per atom and volumes by 1.7% on average. Its competing phases and elements may have used any of our builds. Put on one zero, their energies agreed within 0.13 meV per atom in nine of ten, but about one magnetic run in fifty ended in another state."}}, "run_times": {"relaxation_and_ground_state": ["The learned potential PET-MAD, first guess at the structure, which DFT may not use (12 atoms): 10 s on 4 vCPUs (AMD EPYC).", "r²SCAN+rVV10 single point, 2 runs (12 atoms): 10 s (18 k-points) and 26 s (24 k-points, spin-polarised) on 4 vCPUs (Intel Xeon).", "r²SCAN+rVV10 single point (12 atoms, 100 k-points): 5 s on 16 vCPUs (AMD EPYC).", "r²SCAN+rVV10 relaxation (12 atoms, 24 k-points, 8 steps): 11 s on 16 vCPUs (Intel Xeon).", "r²SCAN+rVV10 single point with band energies, 3 runs (12 atoms, 24 k-points): from 7 s (bands at 26 k-points) to 17 s (bands at 86 k-points) on 16 vCPUs (Intel Xeon), summing to 37 s.", "r²SCAN+rVV10+SOC single point with band energies, 2 runs (12 atoms, 18 k-points): 14 s (bands at 14 k-points) and 21 s (with a search for the band edges over many further k-points) on 16 vCPUs (Intel Xeon).", "Together these used 27 vCPU-minutes."]}}